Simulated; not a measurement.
{"formula": "CsRbOsF6", "space_group": "P312", "property": "magnetic ordering temperature, exchange couplings and magnons", "method": {"name": "r²SCAN fit to collinear orders' energies, with a classical Monte Carlo", "program": "The DFT code and UppASD 6.0.2", "known_error": "On insulators in our tests, it came within a quarter of the measured ordering temperature for 8 of 17, and was mostly too high."}, "notes": ["These values belong to the calculated collinear order, which may well not be the real one, and another order would have others.", "The couplings are from the energies of collinear orders, with the relaxed crystal held. 14 runs were made, in cells of up to 36 atoms. The k-meshes have 24 to 48 points. The order's distortion, which is averaged out of the structure, is left out of these runs too. It lowers the calculated order, so the model can understate that order's stability and its ordering temperature.", "The Curie–Weiss temperature is much rougher than an ordering temperature, and can have the wrong sign where couplings compete.", "With the same couplings, quantum spins S would have mean-field and Curie–Weiss temperatures (S + 1)/S times as large as these classical ones.", "The values leave out spin–orbit coupling.", "The remaining notes are on the crystal's structure and ground state.", "The magnetic orders were compared without spin–orbit coupling, which is strong on Os, and can change which is lowest.", "r²SCAN can choose the wrong magnetic order, or give one to a crystal that really has none."], "caution": "Some of these results are doubtful; see the notes after them.", "values": {"curie_temperature_K": null}, "structure": {"cell": {"a": 6.516, "c": 5.696}, "sites": [["Cs", "1a", 0, 0, 0], ["Rb", "1d", "1/3", "2/3", 0.5], ["Os", "1f", "2/3", "1/3", 0.5], ["F", "6l", 0.4206, 0.0889, 0.6978]], "relaxed_in": "r²SCAN", "starting_structure": "a calculated one from the Alexandria database"}, "ground_state": {"method": "r²SCAN", "program": "dft", "energy_above_hull_meV_per_atom": 67, "magnetic_order": "ferromagnetic", "kind_of_order_is_decided_in_this_method": false}, "notes_on_the_results": {"notes": ["Those differ slightly, which adds to the error of any difference between the runs, and can by itself fail a check.", "The fit is too poor for any of the figures below to be given as a value. Such a misfit comes from couplings of more than two spins, from orbitals that are filled differently in different orders, or from longer couplings than could be fitted.", "They are fitted to E = −Σ J e·e over pairs of unit vectors, so a positive J favours parallel spins. There are 4 couplings, out to 8.7 Å, which take in those of longer bonds. Of the couplings, 3 are too small to tell from none, and taken as none. The fit misses the energies by 1.6 meV per spin, where those energies span 6.9 meV per spin. The spins are Os 2.0 μB, by the orders' net moments.", "The chief couplings in meV, each with the first atom's number of such neighbours: Os–Os +1.29 (2 at 5.70 Å).", "All of one atom's couplings add up to: Os +2.58 meV.", "In the model this order is stable against every small turn, so no spiral, canting or other order lies lower.", "In a classical Monte Carlo (UppASD) it orders at 0.30 K, against 10.0 K in mean field. Its couplings of over a twentieth of the strongest join the spins only into chains. The Monte Carlo's figure then rests on what little holds the order together, and on the shape of the sample that was simulated, so it isn't given as a value. Whether and where the real crystal orders would also depend on quantum fluctuations and on the anisotropy, which is left out. The Curie–Weiss temperature is +10.0 K for these classical spins.", "Magnons, by UppASD's linear spin-wave theory without anisotropy: their band is 5.2 meV wide, and some spins twist almost freely, at least in one direction, so no stiffness is given for the long waves.", "The remaining notes are on the crystal's structure and ground state.", "The magnetic order is undecided, since the lowest states are too close to rank with confidence.", "A distortion to a lower symmetry strains the crystal by up to 0.6% and shifts atoms by up to 0.05 Å, which is averaged out in the structure that is given.", "Without a U, the gap in r²SCAN of a compound with moments on an open d shell can be several times too narrow.", "By the formula's charges, its Os has four 5d electrons, and in an octahedron spin–orbit coupling usually leaves such an ion with no moment (J = 0). So the real crystal may well have no moments on Os, and no order of them. In our tests K₂OsBr₆ and Ba₂YIrO₆ kept their moments even with the coupling, though both are really non-magnetic (Warzanowski et al., doi:10.1103/PhysRevB.108.125120, 2023; and Hammerath et al., arXiv:1707.06027, 2017)."]}, "run_times": {"this_property": ["r²SCAN single point, 2 runs (18 atoms, 48 k-points, spin-polarised): 29 to 44 s each on 4 vCPUs (Intel Xeon).", "r²SCAN single point, 12 runs (spin-polarised): from 9 s (18 atoms, 45 k-points) to 85 s (36 atoms, 24 k-points) on 16 vCPUs, summing to 7.2 min.", "UppASD, classical Heisenberg Monte Carlo temperature scan with the model's ground state and spin waves (1 spin and 1 coupling per cell, supercells of some thousands of spins): 25 s on 16 vCPUs (AMD EPYC).", "Together these used 2.1 vCPU-hours."]}}